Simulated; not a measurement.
{"formula": "BaGeTeO6", "space_group": "P-31c", "property": "orbital make-up of the electronic states", "method": {"name": "r²SCAN, with Löwdin's projections of the states", "program": "our DFT code", "known_error": "In our tests on 61 crystals, our DFT code and VASP agreed within 0.05 eV on a centre and 1 point on a share nine times in ten, but another choice of orbitals often changes a share by 10 to 60% of itself, and typically moves a centre by 0.1 eV, or by 0.3 for an early metal's d and 0.7 for a metal's p."}, "notes": ["Our DFT code projects the states on free atoms' orbitals, made orthogonal by Löwdin's method, and our own script averages over energy, so counts and shares are approximate.", "A shell's centre is the mean energy of the middle 80% of its filled states, over all its element's atoms, and its marks are the means around their 10% and 90% points. Its count includes its share of the bonds, so a formally empty shell has one too.", "What a shell has below the lowest energy that is counted, as in the 2s bands of N, O and F, is left out, so its count can be short.", "Energies are from the valence-band top, and states are counted down to −12 eV, or −17 for Ba 5p, Ge 4s and Te 5s. A shell may have gaps between its marks, so its centre is a mean and needn't be a level. Weight in a distant band can pull a mark far out, and the centre too.", "The shares of the highest filled and the lowest empty state are means over any states that are degenerate with them. Those within 0.3 eV can differ, since a flatter band nearby can outweigh that state.", "The rest of the states lies in shells that aren't named, such as most elements' outer s, or in no orbital, as between the atoms. At the lowest empty state it is so large that the named shells are a poor description. Most metals' empty p shells aren't projected on, so their neighbours' counts and shares take in part of that weight.", "The empty d shell of Ba is projected on for the shares, and not for the counts.", "The d shell of Ba is wide enough to take in part of the neighbours' states, so its weight in the filled states can be too high.", "These states are calculated without spin–orbit coupling, which would split Ba 5p and Te 5p.", "The remaining notes are on the crystal's structure and ground state.", "The gap in r²SCAN is typically 20 to 30% too narrow, by our tests."], "structure": {"cell": {"a": 5.11, "c": 11.698}, "sites": [["Ba", "2b", 0, 0, 0], ["Ge", "2c", "1/3", "2/3", 0.25], ["Te", "2d", "2/3", "1/3", 0.25], ["O", "12i", 0.0039, 0.3886, 0.1572]], "relaxed_in": "r²SCAN", "starting_structure": "a calculated one from the Alexandria database"}, "values": {"filled_shells": {"Ba 5p": {"electrons_per_atom": 5.9, "centre_eV": -9.59, "lower_mark_eV": -9.9, "upper_mark_eV": -8.1}, "Ge 4s": {"electrons_per_atom": 0.6, "centre_eV": -6.93, "lower_mark_eV": -9.6, "upper_mark_eV": -5.7}, "Ge 4p": {"electrons_per_atom": 0.9, "centre_eV": -3.87, "lower_mark_eV": -5.6, "upper_mark_eV": -2.3}, "Te 5s": {"electrons_per_atom": 0.7, "centre_eV": -9.01, "lower_mark_eV": -10.0, "upper_mark_eV": -7.1}, "Te 5p": {"electrons_per_atom": 1.3, "centre_eV": -4.64, "lower_mark_eV": -5.6, "upper_mark_eV": -3.0}, "O 2p": {"electrons_per_atom": 5.1, "centre_eV": -1.86, "lower_mark_eV": -5.6, "upper_mark_eV": -0.2}}, "shares_within_0.3_eV_of_the_valence_band_top_percent": {"O 2p": 97, "Ba 5d": 1, "the rest": 2}, "shares_within_0.3_eV_of_the_conduction_band_bottom_percent": {"O 2p": 33, "Te 5s": 22, "Ge 4s": 6, "Ba 5d": 1, "the rest": 39}, "shares_of_the_highest_filled_state_percent": {"O 2p": 97, "the rest": 3}, "shares_of_the_lowest_empty_state_percent": {"O 2p": 28, "Te 5s": 20, "Ge 4s": 6, "the rest": 45}}, "ground_state": {"method": "r²SCAN", "program": "our DFT code", "energy_above_hull_meV_per_atom": 0, "magnetic_order": "none"}, "notes_on_the_results": {"notes": ["The highest energy at which Ba 5p holds most of the states is −9.30 eV, with no empty range between that and the next filled states."]}, "run_times": {"this_property": ["Our DFT code, r²SCAN single point with density of states, 2 runs (18 atoms, 108 k-points, 845-point k-mesh for the density of states): 19 to 21 s each on 16 vCPUs (AMD EPYC).", "Of these, the runs added for the analysis of the shells (methods run: r²SCAN) used 5.1 vCPU-minutes.", "Of these, the runs added for the analysis of the band edges (methods run: r²SCAN) used 5.6 vCPU-minutes.", "A calculation may also rest on runs that weren't added for it."]}}